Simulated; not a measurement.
{"step": "Al(CH3CH(CH2)CH3)2(Cp)* → Al(CH3CH(CH2)CH3)(Cp)* + CH3CH(CH2)CH3*", "abbreviations": {"CH3CH(CH2)CH3": "isobutyl, C4H9", "Cp": "cyclopentadienyl, C5H5"}, "face": "γ-TiAl(110)", "about": "Part of a network of reactions for the thermal atomic layer deposition of TiAl on itself. The slab was cut from the crystal at rev-vdW-DF2's lattice (a = 2.808, c = 4.064 Å), and is 8.4 Å thick, with its lowest 57% of atoms held and Al outermost. Its indices are those of the usual four-atom cell, whose a is √2 times that one. In rev-vdW-DF2 it had the lowest surface energy, by only 1 to 3%, of 8 endings of 5 low-index faces that aren't polar, each in its smallest cell, at chemical potentials midway between those of the film's equilibria with its two neighbouring solids. In rev-vdW-DF2's tests of this slab with Cl, CO and an adatom, a finer k-mesh than the energies' moved an energy of adsorption by up to 0.02 eV (1.3%), a wider cell (where the site was the same) by 0.02 eV (1.4%), and more held layers by 0.09 eV (6.0%), where the percentages are of those energies' mean size. The film is taken to be this form of the crystal, though it may grow in another, or be amorphous. The clean slab has no moment in rev-vdW-DF2, but r²SCAN+rVV10 has a magnetic state that is 5 meV an atom lower, which isn't used.", "method": "Plane-wave PAW DFT in our DFT code. rev-vdW-DF2 made the structures and vibrations, from starts that learned potentials proposed, and r²SCAN+rVV10, optB88-vdW and RPBE are single points on those structures. optB88-vdW is close kin to rev-vdW-DF2, so their agreement shows little, and RPBE has no dispersion, so it binds large fragments too weakly. A star marks what is adsorbed. Each fragment is alone in its cell on a clean face, where a film that grows is crowded and rough. Energies are electronic, with no zero-point energy unless they say so. The slab is Al64Ti48, with its lowest 64 atoms held, in a cell of 1.83 nm² by 27.5 Å, with a dipole correction. Its k-mesh is 2×2 shifted for structures and 2×2 shifted for energies, which are extrapolated from a Gaussian smearing of 0.2 eV. Each energy had a search for lower electronic states. rev-vdW-DF2's also tested for a magnet, and the other methods have spin only where it found one. Wavenumbers are with the slab held still, so by the reduced mass the stretch of a bond to one of its atoms is too low, by up to about half where that atom is much the lighter. Reactants and products are each at their lowest found, and apart, from runs that aren't among those timed here. Free molecules and solids were relaxed in rev-vdW-DF2 too, in cells and meshes of their own, and each method has one cutoff for them and the slab. Atoms count as bonded within 1.22 times the sum of their covalent radii plus 0.1 Å, and hollows of different stacking aren't told apart.", "search": "The learned potential PET-MAD began 18 scans and 40 guesses with the bonds half made, and refined the lowest, which it also tried at 24 other places. Another learned potential climbed from 32 copies of the lowest tops. DFT tried 3 of the lowest paths, and a lower one may exist. Moves between sites and conformers are taken to be faster than the step. One calculator jumped between all these structures, which is the likely cause of any warning on its trajectory's energy.", "known_errors": ["Against 15 barriers of small molecules on Ru, Rh, Ir and NiAl, derived from measurements (three are those of functionals that match molecular beams, one of them RPBE), the mean absolute error was 0.41 eV (46% of the mean size) in rev-vdW-DF2, 0.50 (55%) in r²SCAN+rVV10, 0.35 (39%) in optB88-vdW and 0.16 (18%) in RPBE. On average rev-vdW-DF2 put the 7 from the gas 0.56 eV (77%) too low, the 5 splittings on the surface 0.29 eV (31%) too low and the 3 recombinations 0.28 eV (22%) too high. In rev-vdW-DF2, 29 differences between them of over 0.2 eV (0.87 on average) were 58% off, and 86% had the right sign. So rev-vdW-DF2 missed our pass mark (0.2 eV and 25%, with differences under 50% off and 85% right in sign). RPBE met it. Trends between faces are barely tested. No measured case had a halogen, a precursor or a large ligand, or was on Mo or a silicide.", "In all 26 whole reactions that were checked against tabulated enthalpies (of metal halides, carbonyls and RuO₄), all four methods put the way from the gaseous precursor to the film too far uphill, by a mean 1.6 to 1.9 eV a molecule (47% to 57% of the mean size). Their spread doesn't show this error, and how it's shared among the steps is unknown.", "A random 162 steps were searched again on PET-MAD alone, about three times as hard and from another seed. In rev-vdW-DF2 its top was over 0.1 eV lower (about 14% of a typical barrier) in 24, and that much higher in 11. Only 10 of the lower ones were converged saddles that lead to the products, and those were at most 0.5 eV lower.", "As a test of the program alone, VASP made r²SCAN+rVV10 single points on the same structures for 1099 steps of smaller fragments without spin. Its barriers differed from our DFT code's by a mean 0.004 eV (0.6% of their mean size), and by at most 0.03."], "outcome": "The top is a saddle that was converged on DFT's forces, with a negative curvature along its mode. DFT relaxations from its two sides gave the structures before and after it. Those could stop at 0.05 eV/Å, so either may be a shelf and no true minimum.", "top_above_the_reactants_eV": {"rev-vdW-DF2": 0.02, "r²SCAN+rVV10": 0.01, "optB88-vdW": 0.04, "RPBE": 0.06, "range": "0.05 eV, of values near zero (0.03 eV without RPBE)"}, "top_above_the_free_molecule_eV": {"rev-vdW-DF2": -0.87, "r²SCAN+rVV10": -0.95, "optB88-vdW": -0.92, "RPBE": 0.9, "range": "1.85 eV, 203% of their mean size (0.08 eV without RPBE)", "signs": "differ, but only by RPBE's"}, "reaction_energy_eV": {"rev-vdW-DF2": -0.58, "r²SCAN+rVV10": -0.52, "optB88-vdW": -0.54, "RPBE": -0.81, "range": "0.29 eV, 47% of their mean size (0.06 eV without RPBE)", "signs": "agree"}, "rates": {"about": "By transition-state theory, at kT/h over the highest in free energy of the top and the two sides, with no tunnelling, diffusion or count of equivalent paths. Where two fragments meet, a constant is per site, and is to be multiplied by both coverages. The adsorbate's atoms vibrate harmonically on a rigid slab, with imaginary modes and those under 50 cm⁻¹ raised to that, which understates the entropy of what is loosely bound.", "°C": [200, 300, 400], "forward": {"rev-vdW-DF2_zero_point_change_to_the_top_eV": -0.02, "rev-vdW-DF2_prefactor_over_the_top_at_300_°C_per_s": "2.1e+12", "log10_rate_constant_per_s": {"rev-vdW-DF2": [12.2, 12.3, 12.3], "r²SCAN+rVV10": [12.4, 12.4, 12.4], "optB88-vdW": [12.0, 12.1, 12.2], "RPBE": [11.8, 11.9, 12.0], "range": [0.6, 0.5, 0.4], "range_without_RPBE": [0.4, 0.3, 0.2]}}, "backward": {"rev-vdW-DF2_zero_point_change_to_the_top_eV": 0.03, "rev-vdW-DF2_prefactor_over_the_top_at_300_°C_per_s": "2.1e+11", "log10_rate_constant_per_s": {"rev-vdW-DF2": [4.6, 5.8, 6.6], "r²SCAN+rVV10": [5.5, 6.5, 7.2], "optB88-vdW": [4.9, 6.0, 6.8], "RPBE": [1.8, 3.5, 4.6], "range": [3.7, 3.0, 2.6], "range_without_RPBE": [0.9, 0.7, 0.6]}}, "from_the_gas": {"about": "Of an ideal gas that is trapped at every collision, and then either leaves or takes this step, on 15 sites a nm².", "collisions_per_site_and_s_at_10_Pa": [5600.0, 5100.0, 4700.0], "log10_chance_per_collision": {"rev-vdW-DF2": [0.0, -0.3, -1.1], "r²SCAN+rVV10": [0.0, -0.1, -0.6], "optB88-vdW": [0.0, -0.1, -0.7], "RPBE": [-17.5, -15.7, -14.3], "range": [17.5, 15.6, 13.7], "range_without_RPBE": [0.0, 0.2, 0.5]}}}, "in_rev-vdW-DF2": {"apart": {"Al(CH3CH(CH2)CH3)2(Cp)*": "Al to 2 Al and 1 Ti; C to 1 Al", "Al(CH3CH(CH2)CH3)(Cp)*": "Al to 3 Al and 1 Ti; C to 1 Al", "CH3CH(CH2)CH3*": "C to 1 Al"}, "along_the_path": {"before": {"eV_against_the_top_on_the_structures_mesh": -0.02, "parting_Al1–C15_Å": 2.13, "bonded": "Al to 2 Al and 1 Ti; C to 1 Al (×2)"}, "top": {"eV_against_the_top_on_the_structures_mesh": 0.0, "parting_Al1–C15_Å": 2.39, "bonded": "Al to 2 Al and 1 Ti; C to 1 Al (×2)"}, "after": {"eV_against_the_top_on_the_structures_mesh": -0.34, "parting_Al1–C15_Å": 3.98, "bonded": "Al to 2 Al and 1 Ti; C to 1 Al (×2)"}}, "at_the_top": {"bonds_to_the_slab_Å": {"Al1–Al(s)": [2.68, 2.73], "Al1–Ti(s)": [2.93], "C15–Al(s)": [2.18], "C36–Al(s)": [2.45]}, "own_bonds_Å": {"Al1–C2": 2.07, "C2–C5": 1.54, "C5–C7": 1.53, "C5–C11": 1.53, "Al1–C15": 2.39, "C15–C18": 1.55, "C18–C20": 1.53, "C18–C24": 1.54, "Al1–C30": 2.15, "C28–C30": 1.44, "C30–C32": 1.45, "C32–C34": 1.38, "C28–C36": 1.4, "C34–C36": 1.44}, "bader_charge_e": -0.97, "bader_charges_e": {"Al1": 1.37, "C2": -0.65, "C5": 0.09, "C7": 0.01, "C11": 0.02, "C15": -0.81, "C18": 0.09, "C20": -0.0, "C24": 0.02, "C28": -0.11, "C30": -0.45, "C32": -0.09, "C34": -0.07, "C36": -0.25}, "work_function_eV": {"clean": 4.27, "with_it": 3.93}, "d_band_centre_of_the_bonded_atoms_when_clean_eV": 1.13, "largest_move_of_a_slab_atom_Å": 0.29, "wavenumbers_cm-1": "3 41 47 57 61 79 89 100 107 114 122 141 149 155 170 192 200 207 229 237 253 294 307 316 344 360 365 392 434 493 503 542 567 588 606 729 731 763 780 801 819 823 857 877 894 904 912 936 943 946 976 987 998 1002 1030 1044 1054 1062 1108 1143 1156 1167 1171 1188 1192 1233 1289 1296 1313 1321 1323 1337 1344 1347 1362 1370 1370 1377 1404 1430 1432 1438 1442 1447 1453 1455 1459 1465 2826 2826 2861 2887 2887 2921 2928 2929 2935 2937 2956 2980 2987 2988 2991 2994 2998 3005 3072 3107 3122 3130 3139", "structure_Å": "Al1 0.00 0.00 1.74; C2 1.78 -0.54 2.66; H3 2.59 -0.64 1.91; H4 1.51 -1.60 2.83; C5 2.46 0.03 3.93; H6 3.22 -0.72 4.22; C7 3.23 1.32 3.64; H8 3.79 1.65 4.54; H9 3.95 1.18 2.82; H10 2.56 2.15 3.35; C11 1.52 0.17 5.13; H12 1.01 -0.77 5.35; H13 0.76 0.95 4.96; H14 2.09 0.47 6.03; C15 -0.23 2.27 2.45; H16 0.65 1.82 2.95; H17 0.24 3.23 2.11; C18 -1.25 2.64 3.55; H19 -1.52 1.72 4.09; C20 -2.55 3.25 3.04; H21 -3.25 3.46 3.87; H22 -2.35 4.23 2.55; H23 -3.07 2.60 2.32; C24 -0.60 3.59 4.56; H25 -0.35 4.55 4.08; H26 0.33 3.17 4.98; H27 -1.28 3.81 5.40; C28 -2.68 -0.59 2.82; H29 -3.19 0.37 2.83; C30 -1.32 -0.81 3.23; H31 -0.85 -0.20 4.01; C32 -1.11 -2.25 3.18; H33 -0.20 -2.77 3.49; C34 -2.25 -2.85 2.67; H35 -2.39 -3.91 2.48; C36 -3.23 -1.82 2.43; H37 -4.27 -1.99 2.15; Ti(s) -0.43 -0.28 -1.15; Al(s) -0.45 2.20 0.28; Al(s) 1.97 0.57 -0.06; Al(s) -2.79 -1.06 0.14"}}, "notes": ["Whatever has over nine atoms other than H is in a wider cell than the rest. Each energy is taken against its own cell's clean slab.", "In RPBE the reactant lies above the free molecule at this structure, so that method's rates here mean little.", "No barrier was sought between the gas and its adsorbed state."], "doubts": ["Some of these results are doubtful; see the notes after them."], "notes_on_the_results": {"doubts": ["On a rigid slab the saddle has no imaginary mode, so its lowest one is left out of the rates."]}, "run_times": ["a search for a fragment's poses with the learned potential PET-MAD (149 atoms): 2,893 s on 16 vCPUs (Intel Xeon).", "a search for a step's saddles with the learned potential PET-MAD (149 atoms): 1,408 s on 16 vCPUs (AMD EPYC).", "rev-vdW-DF2 search for a saddle and its ends in our DFT code, with the learned potential PET-MAD choosing the steps, 2 runs (149 atoms): 801 to 5,075 s each on 16 vCPUs (AMD EPYC, Intel Xeon).", "rev-vdW-DF2 relaxation of a slab in our DFT code (112 atoms): 58 s on 16 vCPUs (AMD EPYC).", "rev-vdW-DF2 single point on a slab in our DFT code, with a search for lower electronic states, 3 runs (112 to 149 atoms): 32 to 631 s each on 16 vCPUs (AMD EPYC).", "r²SCAN+rVV10 single point on a slab in our DFT code, with a search for lower electronic states, 2 runs (112 to 149 atoms): 96 to 145 s each on 16 vCPUs (AMD EPYC).", "optB88-vdW single point on a slab in our DFT code, with a search for lower electronic states, 2 runs (112 to 149 atoms): 48 to 53 s each on 16 vCPUs (AMD EPYC).", "RPBE single point on a slab in our DFT code, with a search for lower electronic states, 2 runs (112 to 149 atoms): 35 to 48 s each on 16 vCPUs (AMD EPYC, Intel Xeon).", "searches for saddles and their ends with a learned potential, and not DFT (149 atoms): 34 s on one shared H100.", "rev-vdW-DF2 force constants of an adsorbate by finite differences in our DFT code, 7 runs (149 atoms): 819 to 2,931 s each on 16 vCPUs (AMD EPYC, Intel Xeon)."]}